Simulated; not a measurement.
{"formula": "LaUMoO6", "space_group": "P-31c", "property": "effective masses", "method": {"name": "r²SCAN+U without spin–orbit coupling or phonons, as the bare bands' conductivity masses, averaged over each edge's carriers at 300 K", "program": "The DFT code and BoltzTraP2 26.3.1"}, "notes": ["A carrier's mass is the harmonic mean over directions.", "The distance to the next band is the least at one k-point, among the states within 0.1 eV of the edge.", "The masses are averaged over magnetic domains.", "The moments are held in their order, which a real crystal may have lost at 300 K. Another order, even of nearly the same energy, can halve or double a heavy mass.", "Values are capped at 50 mₑ. A heavier mass is only rough, and the interpolation's noise can make it far too light.", "These masses can depend strongly on the U, and with the same U two codes differed by a quarter in one of our tests. Real carriers in such a crystal may hop as small polarons, which are left out.", "In reality an actinide's 5f bands are much changed by spin–orbit coupling and by correlation, which are left out, so the figures for any edge that is made of them are only a rough guide.", "The remaining notes are on the crystal's structure and ground state.", "The gap in r²SCAN+U may be too narrow, but a U on Mo or W can also open a gap in a crystal that is really a metal.", "r²SCAN+U can choose the wrong magnetic order, or give one to a crystal that really has none."], "caution": "Some of these results are doubtful; see the notes after them.", "structure": {"cell": {"a": 5.539, "c": 10.316}, "sites": [["La", "2b", 0, 0, 0], ["U", "2c", "1/3", "2/3", 0.25], ["Mo", "2d", "2/3", "1/3", 0.25], ["O", "12i", 0.004, 0.3573, 0.1416]], "relaxed_in": "r²SCAN+U (U = 1 eV on uranium and 2.7 eV on Mo)", "starting_structure": "a calculated one from the Alexandria database"}, "values": {"electron_mass_mₑ": "over 50", "electron_masses_by_direction_mₑ": {"in the ab plane": "over 50", "along c": "over 50"}, "electron_density_of_states_mass_mₑ": 25, "effective_density_of_conduction_states_at_300_K_per_cm3": 3.1e+21, "distance_to_the_next_conduction_band_of_its_spin_eV": 0.0, "hole_mass_mₑ": 9.2, "hole_masses_by_direction_mₑ": {"in the ab plane": 8.1, "along c": 12}, "hole_density_of_states_mass_mₑ": 9.3, "effective_density_of_valence_states_at_300_K_per_cm3": 7.1e+20, "distance_to_the_next_valence_band_of_its_spin_eV": 0.0}, "ground_state": {"method": "r²SCAN+U", "program": "dft", "energy_above_hull_meV_per_atom": 116, "magnetic_order": "antiferromagnetic"}, "notes_on_the_results": {"notes": ["Electrons: 59 mₑ in the ab plane and 220 along c, with a harmonic mean of 78. Their density-of-states mass, with all bands and valleys, is 24.6 mₑ. At the edge's own wavevector, the next band of its spin lies 0.02 eV higher. Among the states within 0.1 eV of the edge, that vertical distance falls to zero.", "The magnetic cell is twice as large as the crystal's primitive cell. That folds the bands, so the next band can be the same one, brought from another wavevector.", "The remaining notes are on the crystal's structure and ground state.", "The ground state's band edges weren't searched for again with spin–orbit coupling, so its gap with that may be too wide."], "on_the_method": {"known_error": "We have no test on magnets or on bands as narrow as its electrons' and holes', whose masses depend strongly on the functional and the U, and whose real carriers often hop as small polarons."}}, "run_times": {"this_property": ["r²SCAN+U single point with band energies, 5 runs (36 atoms, 96 k-points, spin-polarised): from 2.9 min to 6.9 min (both of those: bands at 320 k-points) on 16 vCPUs, summing to 26 min.", "BoltzTraP2, band interpolation and Boltzmann transport (36 atoms, 20 bands, 240 irreducible k-points): 7 s on 4 vCPUs (AMD EPYC).", "Together these used 6.9 vCPU-hours."]}}